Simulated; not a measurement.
{"formula": "Ni2Pd6Au", "space_group": "C2/m", "property": "magnetocrystalline anisotropy and orbital moments", "method": {"name": "r²SCAN with spin–orbit coupling, in the projected form, by second variation, summed by tetrahedra", "program": "dft", "known_error": "On 20 ferromagnetic metals in our tests, given their measured structures and orders, it had the measured easy direction for 16 and the anisotropy constant within a factor of two for 10, but another order can reverse its sign. r²SCAN has no unique form for spins that can tilt. On 60 random magnets with small cells, in the DFT code but with smearing, older PAW data and coarser k-meshes, the spin–orbit part in its multicollinear form, which we trust less, differed from the projected form's by a median of 21%, and had the other sign for 6. In the projected form, second variation came within 10% of self-consistent runs for 56 of the 58 of those that had both."}, "notes": ["The anisotropy field is 2K/M, the magnetic hardness is √(K/μ₀M²), and the bound on the energy product is for a coercivity as large as that field.", "With so heavy an element, second variation can be a third off a self-consistent result.", "The anisotropy is for 0 K, and includes the dipolar energy. We haven't tested the orbital moments against measurements.", "An element's sites are numbered as they come in the structure.", "The remaining notes are on the crystal's structure and ground state.", "r²SCAN can give a metal moments that are too large, or that the real one lacks, and can choose the wrong order."], "structure": {"cell": {"a": 8.74, "b": 3.907, "c": 8.145, "beta": 110.64}, "sites": [["Ni", "4i", 0.3421, 0, 0.443], ["Pd", "4i", 0.0198, 0, 0.3481], ["Pd", "4i", 0.3151, 0, 0.7539], ["Pd", "4i", 0.3395, 0, 0.1218], ["Au", "2a", 0, 0, 0]], "relaxed_in": "r²SCAN", "starting_structure": "a calculated one from the Alexandria database"}, "values": {"anisotropy_constant_MJ_per_m3": 0.4, "anisotropy_energy_meV_per_magnetic_atom": 0.16, "easy_axis": "b", "hard_axis": "[1 0 0.37]", "direction_is_clear_of_the_k_point_error": true, "anisotropy_field_T": 3.1, "magnetic_hardness_parameter": 2.19, "bound_on_the_energy_product_kJ_per_m3": 21, "spin_magnetisation_T": 0.32, "orbital_moments_μB": {"spins along b": {"Ni": 0.072, "Pd1": 0.026, "Pd2": 0.028, "Pd3": 0.022, "Au": 0.021}, "spins along [0.01 0 1]": {"Ni": 0.071, "Pd1": 0.022, "Pd2": 0.022, "Pd3": 0.022, "Au": 0.017}}}, "ground_state": {"method": "r²SCAN", "program": "dft", "energy_above_hull_meV_per_atom": 15, "magnetic_order": "ferromagnetic"}, "notes_on_the_results": {"notes": ["Spin–orbit coupling is added to the collinear state by second variation. In r²SCAN the spin moments within atomic spheres are Ni 1.21, Pd1 0.23, Pd2 0.25, Pd3 0.20, Au 0.04 μB.", "The easiest direction is b. Spins along [0.01 0 1] cost 0.161 meV per magnetic atom more, and along [1 0 0.37], the hardest, 0.383. The barrier between the first two is K = 0.397 MJ/m³, to within about 0.040 from the k-points and how they are summed.", "In meV per magnetic atom, the energy along [0.01 0 1] less that along b is made of +0.135 from spin–orbit coupling in second variation with smearing, +0.020 from removing the smearing and +0.006 from the dipolar fields between the atoms (without a sample's shape). Half the change in each element's spin–orbit energy is Ni −0.013, Pd +0.130, Au +0.014. That splits what two elements cause together equally between them, and would add up to the first part if second order were exact.", "Orbital moments are means over a site's atoms, projected on orthogonalised (Löwdin) atomic orbitals, in second variation, and positive where parallel to the atom's spin.", "The dipolar part is summed over the spin density of the run without spin–orbit coupling. It leaves out each atom's field on itself, taking an atom to be all the points that lie nearest to it.", "In its projected form, r²SCAN sees the spin density only along the direction that is being tested, so a tilt of the spins away from that direction has no exchange field.", "The finest k-mesh has 2,400 points. The directions' energies are summed on it by tetrahedra, which have no smearing but converge more slowly with the k-mesh. The density, the spin and orbital moments and the elements' shares have a Gaussian smearing of 0.1 eV. The PAW data and the cutoff, of 528 eV, are the defaults of the DFT code."]}, "run_times": {"this_property": ["r²SCAN single point (9 atoms, 300 k-points, spin-polarised): 31 s on 8 vCPUs (Intel Xeon).", "NumPy and SciPy, dipolar sum over the spin density: 4 s on 8 vCPUs (Intel Xeon).", "r²SCAN single point with force-theorem magnetic anisotropy, continued from the converged state (9 atoms, 300 k-points, 2,400-point k-mesh for the non-self-consistent bands, spin-polarised): 4.5 min on 8 vCPUs (Intel Xeon).", "Together these used 40 vCPU-minutes."]}}